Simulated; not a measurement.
{"material": "amorphous Si₅₈Al₂₄Y₁₈ oxynitride with 6% N", "family": "silicate, aluminate and oxynitride glasses", "design": {"Al": 24, "Mg": 0, "Sr": 0, "La": 0, "Y": 18, "Sc": 0, "Ta": 0, "Ti": 0, "nitrogen": 6}, "nominal_atomic_percent": {"Si": 21.18, "Al": 8.77, "Y": 6.57, "O": 59.67, "N": 3.81}, "method": "A learned potential (a NEP fitted to r²SCAN) cooled 16 melts of about 399 atoms from 3834 K at 7 K/ps in LAMMPS. Anions were kept from pairing in the melts, and any percentage of N in the name is of the anions. The densities and neighbours are the potential's, at 300 K, over the 16 that stayed amorphous. The mean coordination counts the anions around a cation, which lie within 2.4 Å of Al, 2.1 Å of Si and 3 Å of Y, or 0.1 Å more for nitrogen. The neighbours are counted in the same way. The rest are means over small cells, which the potential quenched faster. r²SCAN in the DFT code relaxed the atoms without spin, in a cell whose volume the potential had set, and HSE06 was run on the result. A gap lies between a cell's highest filled and lowest empty levels at Γ, so tail and defect states count. The formation energy is from the elements' crystals and O₂ and N₂ molecules, with no correction. The quench is many orders of magnitude faster than any real melt's, and the glass has no hydrogen or pores, so a deposited film may be denser or lighter. This composition may crystallise, unmix or lose nitrogen when it is really melted.", "check_against_measurements": {"summary": "This method's density was compared with 56 measurements on bulk silicate, aluminate and oxynitride glasses, of which 23 were new after the potential's last refit. It was 4% low on average and 11% low at worst, in the only glass with Ta, and a change between two glasses was off by 3.7% (root mean square). Only one glass had Ti, and every one with nitrogen also had Mg, Sr, Sc, Y or La. The number density is the same quantity over the known mean mass, so it has the same errors. No deposited film was compared, and nor was any gap, formation energy or coordination number.", "properties": {"density": {"bar": "met", "least_change_taken_as_resolved": "8%"}, "number density": {"bar": "met", "least_change_taken_as_resolved": "8%"}}}, "density_g_per_cm3": {"mean": 2.972, "standard_error": 0.011}, "atoms_per_nm3": {"mean": 73.859, "standard_error": 0.272}, "mean_coordination": {"mean": 4.488, "standard_error": 0.009}, "formation_energy_ev_per_atom": {"mean": -2.991, "standard_error": 0.009}, "r2scan_gap_ev": {"mean": 4.22, "standard_error": 0.185}, "hse06_gap_ev": {"mean": 5.206, "standard_error": 0.193}, "each_glass_density_g_per_cm3": [2.895, 2.939, 2.989, 2.959, 2.981, 2.995, 2.986, 2.946, 2.921, 2.923, 3.053, 3.009, 3.022, 3.015, 3.005, 2.912], "neighbours": {"Al": {"O": {"number": 3.891, "distance_angstrom": 1.791}, "N": {"number": 0.266, "distance_angstrom": 1.881}}, "Si": {"O": {"number": 3.622, "distance_angstrom": 1.635}, "N": {"number": 0.382, "distance_angstrom": 1.711}}, "Y": {"O": {"number": 6.222, "distance_angstrom": 2.385}, "N": {"number": 0.272, "distance_angstrom": 2.511}}}, "small_cells": {"asked": 6, "relaxed": 6, "with_hse06": 6, "whose_relaxation_ended_early": 0, "with_crystalline_order": 0}, "run_times": ["a learned potential's quench at 7 K/ps in LAMMPS, 4 melts to a run, 4 runs (397 to 402 atoms): 4,144 to 4,411 s each on 4 vCPUs (AMD EPYC).", "a learned potential's quench of 6 small cells in LAMMPS (82 atoms): 266 s on 4 vCPUs (AMD EPYC).", "r²SCAN relaxation, 6 runs (77 to 82 atoms): 25 to 82 s each on 16 vCPUs (AMD EPYC, Intel Xeon).", "r²SCAN single point, 6 runs (77 to 82 atoms): 6 to 16 s each on 16 vCPUs (AMD EPYC, Intel Xeon).", "HSE06 single point, 6 runs (77 to 82 atoms): 13 to 32 s each on 16 vCPUs (AMD EPYC, Intel Xeon)."]}